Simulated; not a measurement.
{"formula": "Ba4Zr3TiO12", "space_group": "P4/mmm", "property": "large polarons", "method": {"name": "r²SCAN, by Fröhlich's model and Feynman's solution of it, from the band masses, the Born charges and the vibrations at Γ", "program": "dft", "known_error": "In our tests on six simple semiconductors and halides, the electrons' coupling lay within 20% of the value that follows from measurements in five (listed by Devreese, arXiv:cond-mat/0004497) and was half of it in CuCl (whose measured phonon we took from memory), and holes, edges of d or f bands and compounds of Pb, Bi or Po weren't tested."}, "notes": ["Masses are in electron masses, at the polar phonons' energy from each band edge, and α is the Fröhlich coupling. The model leaves out short-range forces, which can trap a carrier whatever its α.", "The remaining notes are on the crystal's structure and ground state.", "The gap in r²SCAN is typically 20 to 30% too narrow, by our tests."], "caution": "Some of these results are doubtful; see the notes after them.", "structure": {"cell": {"a": 4.165, "c": 16.566}, "sites": [["Ba", "2g", 0, 0, 0.1278], ["Ba", "2g", 0, 0, 0.3831], ["Zr", "1c", 0.5, 0.5, 0], ["Zr", "2h", 0.5, 0.5, 0.2546], ["Ti", "1d", 0.5, 0.5, 0.5], ["O", "2e", 0, 0.5, 0.5], ["O", "2f", 0, 0.5, 0], ["O", "2h", 0.5, 0.5, 0.1276], ["O", "2h", 0.5, 0.5, 0.3836], ["O", "4i", 0, 0.5, 0.2544]], "relaxed_in": "r²SCAN", "starting_structure": "a calculated one from the Materials Project"}, "values": {"electron_frohlich_coupling": null, "electron_polaron_binding_meV": null, "electron_polaron_mass_m_e": null, "hole_frohlich_coupling": null, "hole_polaron_binding_meV": null, "hole_polaron_mass_m_e": null, "mean_longitudinal_polar_phonon_meV": null}, "ground_state": {"method": "r²SCAN", "program": "dft", "energy_above_hull_meV_per_atom": 12, "magnetic_order": "none"}, "notes_on_the_results": {"notes": ["A vibration at Γ is imaginary, at 324i cm⁻¹, so the crystal would distort. That vibration's kinetic energy is 52% O and 48% Ti.", "ε∞ is 4.80. What follows is for the undistorted crystal, and leaves out any vibration that stays imaginary with the long wave's own field. By the others, 1/ε∞ − 1/ε₀, as a mean over directions, is 0.205. The longitudinal polar modes that screen most lie between 48 and 86 meV. Of all this, only ε∞ counts as a value.", "Electrons: the conductivity mass is 0.87, and α uses ⟨√m⟩² = 1.1. Summed over the polar modes, α is 3.11, and with a mean phonon of 69 meV the length √(ħ/2mω) is 6.9 Å. The polaron is bound by 225 meV, and its mass is 2.8. With the band's anisotropy, the coupling is taken to add to the polaron's mass as α = 4.61 would in a round band. By direction and band, the masses run from about 0.53 to 17 or more, so one mass stands for them only roughly. None of these numbers for the electrons counts as a value, since the crystal would distort.", "Holes: the conductivity mass is 1.0, and α uses ⟨√m⟩² = 3.0, over 3 bands. Summed over the polar modes, α is 5.06, and with a mean phonon of 69 meV the length √(ħ/2mω) is 4.3 Å. That is only a few atomic spacings, so the model's values are rough, and the carrier may well trap itself and hop. The polaron is bound by 374 meV, and its mass is 2.3. With the band's anisotropy, the coupling is taken to add to the polaron's mass as α = 3.51 would in a round band. The bands' mixing, which is left out, would make the polaron heavier. By direction and band, the masses run from about 0.96 to 17 or more, so one mass stands for them only roughly. None of these numbers for the holes counts as a value, since the crystal would distort, and since in some directions their band turns back short of the energy at which its mass is fitted, which can make the conductivity mass several times too light, and since in r²SCAN another valley, or a flat stretch of the band, lies within 0.05 eV of their edge, and the model leaves that out."]}, "run_times": {"this_property": ["r²SCAN DFPT Γ-point phonons, permittivity and Born charges with their ground state (20 atoms, 50 k-points, 50-point k-mesh for the density and further k-points of its own for the field's response): 34 s on 16 vCPUs (AMD EPYC).", "r²SCAN single point with band energies, 2 runs (20 atoms, 32 k-points, bands at 49 k-points): 9 to 10 s each on 16 vCPUs (AMD EPYC).", "r²SCAN single point with band energies, 2 runs (20 atoms, 32 k-points, bands at 14 k-points): 13 to 14 s each on 4 vCPUs (AMD EPYC).", "Together these used 16 vCPU-minutes."]}}